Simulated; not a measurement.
{"material": "amorphous Ti₀.₆Ca₀.₄O₁.₆ on 4H-SiC", "family": "amorphous insulators on GaN and silicon carbide", "design": {"channel": "4H-SiC", "host": "Ti", "guest": "Ca", "share": 0.4, "nitrogen": 0}, "what": "one periodic stack of amorphous Ti₀.₆Ca₀.₄O₁.₆ and 4H-SiC(0001), with two interfaces", "formula": "Ca15Ti23C120H24O73Si120", "method": "Quenched from the melt with the learned potential PET-MAD, and partly relaxed in r²SCAN with the channel's inner planes held. The barriers use this stack's line-up, HSE06 edges for the channel, and dielectric-dependent PBE0 edges for the vibrating glass. The channel is two mirrored halves, whose backs are capped with hydrogen and face each other across a gap.", "check_against_measurements": {"summary": "Barriers for holes were compared with 18 photoemission values from three groups, mostly of simple oxides on GaN. A change of insulator within one group's values was 0.63 eV off, against 1.03 eV for predicting no change, but among the metal oxides alone it was hardly better than predicting no change. Barriers for electrons failed the same check (1.6 eV off, no better than no change), and oxynitrides, the interface's own dipole and the other properties are unchecked.", "properties": {"barrier for holes": {"bar": "missed, with an error in a change of 0.63 eV, where 0.5 was allowed and predicting no change gives 1.03", "least_change_taken_as_resolved": "0.65 eV"}}, "failed": {"barrier for electrons": "an error in a change of 1.63 eV, against a bar of 0.50 and 1.60 for predicting no change"}}, "known_limit": "Against 12 measured cases on GaN and SiC, ten of this method's conduction edges were within about 0.8 eV, as often high as low. MgO's was about 3 eV too low, and that of an oxide of Al and Ti 1.5 eV too high. So a change in the barrier for electrons between insulators was no better than predicting none.", "caveats": ["By our own rule, a cell is partly crystallised if its cations' strongest Bragg peak is over half a perfect crystal's. Glassy ones have 0.15 to 0.4 of it, and some lie between.", "The hybrid's gaps of these glasses can miss those of real films by about 2 eV either way. Silica's is 9.9 eV against a measured 8.9 (Afanas'ev and Stesmans, 2000), and MgO's barriers on GaN are 2.3 eV for holes and 0.1 for electrons, against a measured 1.2 and 2.8 (Supardan and colleagues, 2019)."], "quench_ps": 14.1, "partly_crystallised": false, "strongest_bragg_peak_of_the_cations": 0.249, "barriers_ev": {"electrons": 0.311, "holes": 2.039}, "r2scan_gap_at_one_k_point_ev": 1.98, "largest_force_left_ev_angstrom": 0.077, "structure_from_learned_potential": {"lattice_angstrom": [[9.228, 5.328, 0.0], [-9.228, 5.328, 0.0], [0.0, 0.0, 45.712]], "sites_fractional": [["Si", 0.9997, 0.4999, 0.5998], ["Si", 0.1682, 0.8388, 0.6015], ["Si", 0.9991, 0.0003, 0.6006], ["Si", 0.1675, 0.3343, 0.5991], ["Si", 0.3351, 0.6652, 0.5997], ["Si", 0.3366, 0.1697, 0.5991], ["Si", 0.5006, 0.4997, 0.5982], ["Si", 0.6692, 0.8318, 0.599], ["Si", 0.502, 0.0023, 0.6036], ["Si", 0.6673, 0.3344, 0.5994], ["Si", 0.8326, 0.6649, 0.5999], ["Si", 0.8361, 0.1672, 0.5995], ["C", 0.1677, 0.6687, 0.5872], ["C", 0.3364, 0.0018, 0.5868], ["C", 0.1669, 0.1665, 0.5862], ["C", 0.3341, 0.4996, 0.5851], ["C", 0.5015, 0.8349, 0.5873], ["C", 0.502, 0.3346, 0.585], ["C", 0.6673, 0.6655, 0.5852], ["C", 0.8339, 0.0003, 0.5856], ["C", 0.6678, 0.1668, 0.5871], ["C", 0.8345, 0.5001, 0.5858], ["C", 0.9994, 0.8335, 0.5867], ["C", 0.001, 0.3346, 0.5856], ["Si", 0.1667, 0.6673, 0.5452], ["Si", 0.3342, 0.0001, 0.5453], ["Si", 0.1664, 0.1663, 0.5447], ["Si", 0.3334, 0.4999, 0.5442], ["Si", 0.5001, 0.8342, 0.5453], ["Si", 0.5003, 0.3334, 0.5441], ["Si", 0.6669, 0.6665, 0.5442], ["Si", 0.8334, 1.0, 0.5445], ["Si", 0.6662, 0.1661, 0.5452], ["Si", 0.8336, 0.5001, 0.5445], ["Si", 0.9999, 0.8335, 0.5451], ["Si", 0.0, 0.3336, 0.5444], ["C", 0.1667, 0.5, 0.5308], ["C", 0.3333, 0.8333, 0.5308], ["C", 0.1667, 1.0, 0.5308], ["C", 0.3333, 0.3333, 0.5308], ["C", 0.5, 0.6667, 0.5308], ["C", 0.5, 0.1667, 0.5308], ["C", 0.6667, 0.5, 0.5308], ["C", 0.8333, 0.8333, 0.5308], ["C", 0.6667, 1.0, 0.5308], ["C", 0.8333, 0.3333, 0.5308], ["C", 0.0, 0.6667, 0.5308], ["C", 0.0, 0.1667, 0.5308], ["Si", 0.1667, 0.5, 0.4893], ["Si", 0.3333, 0.8333, 0.4893], ["Si", 0.1667, 1.0, 0.4893], ["Si", 0.3333, 0.3333, 0.4893], ["Si", 0.5, 0.6667, 0.4893], ["Si", 0.5, 0.1667, 0.4893], ["Si", 0.6667, 0.5, 0.4893], ["Si", 0.8333, 0.8333, 0.4893], ["Si", 0.6667, 1.0, 0.4893], ["Si", 0.8333, 0.3333, 0.4893], ["Si", 0.0, 0.6667, 0.4893], ["Si", 0.0, 0.1667, 0.4893], ["C", 0.1667, 0.6667, 0.4755], ["C", 0.3333, 0.0, 0.4755], ["C", 0.1667, 0.1667, 0.4755], ["C", 0.3333, 0.5, 0.4755], ["C", 0.5, 0.8333, 0.4755], ["C", 0.5, 0.3333, 0.4755], ["C", 0.6667, 0.6667, 0.4755], ["C", 0.8333, 0.0, 0.4755], ["C", 0.6667, 0.1667, 0.4755], ["C", 0.8333, 0.5, 0.4755], ["C", 0.0, 0.8333, 0.4755], ["C", 0.0, 0.3333, 0.4755], ["Si", 0.1667, 0.6667, 0.4342], ["Si", 0.3333, 0.0, 0.4342], ["Si", 0.1667, 0.1667, 0.4342], ["Si", 0.3333, 0.5, 0.4342], ["Si", 0.5, 0.8333, 0.4342], ["Si", 0.5, 0.3333, 0.4342], ["Si", 0.6667, 0.6667, 0.4342], ["Si", 0.8333, 0.0, 0.4342], ["Si", 0.6667, 0.1667, 0.4342], ["Si", 0.8333, 0.5, 0.4342], ["Si", 0.0, 0.8333, 0.4342], ["Si", 0.0, 0.3333, 0.4342], ["C", 1.0, 0.5, 0.4206], ["C", 0.1667, 0.8333, 0.4206], ["C", 0.0, 0.0, 0.4206], ["C", 0.1667, 0.3333, 0.4206], ["C", 0.3333, 0.6667, 0.4206], ["C", 0.3333, 0.1667, 0.4206], ["C", 0.5, 0.5, 0.4206], ["C", 0.6667, 0.8333, 0.4206], ["C", 0.5, 1.0, 0.4206], ["C", 0.6667, 0.3333, 0.4206], ["C", 0.8333, 0.6667, 0.4206], ["C", 0.8333, 0.1667, 0.4206], ["Si", 1.0, 0.5, 0.3792], ["Si", 0.1667, 0.8333, 0.3792], ["Si", 0.0, 0.0, 0.3792], ["Si", 0.1667, 0.3333, 0.3792], ["Si", 0.3333, 0.6667, 0.3792], ["Si", 0.3333, 0.1667, 0.3792], ["Si", 0.5, 0.5, 0.3792], ["Si", 0.6667, 0.8333, 0.3792], ["Si", 0.5, 1.0, 0.3792], ["Si", 0.6667, 0.3333, 0.3792], ["Si", 0.8333, 0.6667, 0.3792], ["Si", 0.8333, 0.1667, 0.3792], ["C", 0.1667, 0.6667, 0.3654], ["C", 0.3333, 0.0, 0.3654], ["C", 0.1667, 0.1667, 0.3654], ["C", 0.3333, 0.5, 0.3654], ["C", 0.5, 0.8333, 0.3654], ["C", 0.5, 0.3333, 0.3654], ["C", 0.6667, 0.6667, 0.3654], ["C", 0.8333, 0.0, 0.3654], ["C", 0.6667, 0.1667, 0.3654], ["C", 0.8333, 0.5, 0.3654], ["C", 0.0, 0.8333, 0.3654], ["C", 0.0, 0.3333, 0.3654], ["H", 0.1667, 0.6667, 0.342], ["H", 0.3333, 0.0, 0.342], ["H", 0.1667, 0.1667, 0.342], ["H", 0.3333, 0.5, 0.342], ["H", 0.5, 0.8333, 0.342], ["H", 0.5, 0.3333, 0.342], ["H", 0.6667, 0.6667, 0.342], ["H", 0.8333, 0.0, 0.342], ["H", 0.6667, 0.1667, 0.342], ["H", 0.8333, 0.5, 0.342], ["H", 0.0, 0.8333, 0.342], ["H", 0.0, 0.3333, 0.342], ["Si", 0.9955, 0.497, 0.9983], ["Si", 0.1652, 0.8337, 0.0001], ["Si", 0.0015, 0.0008, 0.0007], ["Si", 0.1661, 0.3332, 0.9999], ["Si", 0.3328, 0.6711, 0.0], ["Si", 0.332, 0.1675, 0.0007], ["Si", 0.4945, 0.4984, 0.9984], ["Si", 0.6684, 0.8379, 0.9982], ["Si", 0.5004, 0.0022, 0.0006], ["Si", 0.6636, 0.3325, 0.9996], ["Si", 0.8313, 0.6664, 0.9995], ["Si", 0.8318, 0.1714, 0.9994], ["C", 0.1628, 0.6656, 0.0127], ["C", 0.3323, 0.0004, 0.0139], ["C", 0.1666, 0.1674, 0.0143], ["C", 0.3316, 0.5024, 0.0131], ["C", 0.5011, 0.8359, 0.0135], ["C", 0.4985, 0.3346, 0.0133], ["C", 0.6636, 0.6668, 0.0121], ["C", 0.8345, 0.0036, 0.0127], ["C", 0.6652, 0.1679, 0.0139], ["C", 0.8308, 0.4992, 0.013], ["C", 0.9987, 0.8326, 0.0137], ["C", 0.9999, 0.3345, 0.0132], ["Si", 0.1656, 0.6661, 0.0547], ["Si", 0.3331, 1.0, 0.0552], ["Si", 0.1666, 0.1669, 0.0554], ["Si", 0.3332, 0.5006, 0.0548], ["Si", 0.5005, 0.8338, 0.0549], ["Si", 0.5, 0.3339, 0.0549], ["Si", 0.6657, 0.6665, 0.0543], ["Si", 0.8334, 0.0007, 0.0546], ["Si", 0.6664, 0.1668, 0.0551], ["Si", 0.8329, 0.4997, 0.0547], ["Si", 0.9997, 0.833, 0.0551], ["Si", 0.0001, 0.3337, 0.0547], ["C", 0.1667, 0.5, 0.0687], ["C", 0.3333, 0.8333, 0.0687], ["C", 0.1667, 1.0, 0.0687], ["C", 0.3333, 0.3333, 0.0687], ["C", 0.5, 0.6667, 0.0687], ["C", 0.5, 0.1667, 0.0687], ["C", 0.6667, 0.5, 0.0687], ["C", 0.8333, 0.8333, 0.0687], ["C", 0.6667, 1.0, 0.0687], ["C", 0.8333, 0.3333, 0.0687], ["C", 0.0, 0.6667, 0.0687], ["C", 0.0, 0.1667, 0.0687], ["Si", 0.1667, 0.5, 0.1102], ["Si", 0.3333, 0.8333, 0.1102], ["Si", 0.1667, 1.0, 0.1102], ["Si", 0.3333, 0.3333, 0.1102], ["Si", 0.5, 0.6667, 0.1102], ["Si", 0.5, 0.1667, 0.1102], ["Si", 0.6667, 0.5, 0.1102], ["Si", 0.8333, 0.8333, 0.1102], ["Si", 0.6667, 1.0, 0.1102], ["Si", 0.8333, 0.3333, 0.1102], ["Si", 0.0, 0.6667, 0.1102], ["Si", 0.0, 0.1667, 0.1102], ["C", 0.1667, 0.6667, 0.124], ["C", 0.3333, 0.0, 0.124], ["C", 0.1667, 0.1667, 0.124], ["C", 0.3333, 0.5, 0.124], ["C", 0.5, 0.8333, 0.124], ["C", 0.5, 0.3333, 0.124], ["C", 0.6667, 0.6667, 0.124], ["C", 0.8333, 0.0, 0.124], ["C", 0.6667, 0.1667, 0.124], ["C", 0.8333, 0.5, 0.124], ["C", 0.0, 0.8333, 0.124], ["C", 0.0, 0.3333, 0.124], ["Si", 0.1667, 0.6667, 0.1653], ["Si", 0.3333, 0.0, 0.1653], ["Si", 0.1667, 0.1667, 0.1653], ["Si", 0.3333, 0.5, 0.1653], ["Si", 0.5, 0.8333, 0.1653], ["Si", 0.5, 0.3333, 0.1653], ["Si", 0.6667, 0.6667, 0.1653], ["Si", 0.8333, 0.0, 0.1653], ["Si", 0.6667, 0.1667, 0.1653], ["Si", 0.8333, 0.5, 0.1653], ["Si", 0.0, 0.8333, 0.1653], ["Si", 0.0, 0.3333, 0.1653], ["C", 1.0, 0.5, 0.1789], ["C", 0.1667, 0.8333, 0.1789], ["C", 0.0, 0.0, 0.1789], ["C", 0.1667, 0.3333, 0.1789], ["C", 0.3333, 0.6667, 0.1789], ["C", 0.3333, 0.1667, 0.1789], ["C", 0.5, 0.5, 0.1789], ["C", 0.6667, 0.8333, 0.1789], ["C", 0.5, 1.0, 0.1789], ["C", 0.6667, 0.3333, 0.1789], ["C", 0.8333, 0.6667, 0.1789], ["C", 0.8333, 0.1667, 0.1789], ["Si", 1.0, 0.5, 0.2203], ["Si", 0.1667, 0.8333, 0.2203], ["Si", 0.0, 0.0, 0.2203], ["Si", 0.1667, 0.3333, 0.2203], ["Si", 0.3333, 0.6667, 0.2203], ["Si", 0.3333, 0.1667, 0.2203], ["Si", 0.5, 0.5, 0.2203], ["Si", 0.6667, 0.8333, 0.2203], ["Si", 0.5, 1.0, 0.2203], ["Si", 0.6667, 0.3333, 0.2203], ["Si", 0.8333, 0.6667, 0.2203], ["Si", 0.8333, 0.1667, 0.2203], ["C", 0.1667, 0.6667, 0.2341], ["C", 0.3333, 0.0, 0.2341], ["C", 0.1667, 0.1667, 0.2341], ["C", 0.3333, 0.5, 0.2341], ["C", 0.5, 0.8333, 0.2341], ["C", 0.5, 0.3333, 0.2341], ["C", 0.6667, 0.6667, 0.2341], ["C", 0.8333, 0.0, 0.2341], ["C", 0.6667, 0.1667, 0.2341], ["C", 0.8333, 0.5, 0.2341], ["C", 0.0, 0.8333, 0.2341], ["C", 0.0, 0.3333, 0.2341], ["H", 0.1667, 0.6667, 0.2575], ["H", 0.3333, 0.0, 0.2575], ["H", 0.1667, 0.1667, 0.2575], ["H", 0.3333, 0.5, 0.2575], ["H", 0.5, 0.8333, 0.2575], ["H", 0.5, 0.3333, 0.2575], ["H", 0.6667, 0.6667, 0.2575], ["H", 0.8333, 0.0, 0.2575], ["H", 0.6667, 0.1667, 0.2575], ["H", 0.8333, 0.5, 0.2575], ["H", 0.0, 0.8333, 0.2575], ["H", 0.0, 0.3333, 0.2575], ["Ti", 0.154, 0.9973, 0.9384], ["Ti", 0.853, 0.6748, 0.8173], ["O", 0.6607, 0.3414, 0.6353], ["O", 0.8155, 0.8272, 0.6818], ["Ti", 0.3487, 0.8523, 0.9419], ["O", 0.4978, 0.4989, 0.6346], ["O", 0.9968, 0.6283, 0.8109], ["O", 0.1742, 0.1548, 0.918], ["Ti", 0.5043, 0.1954, 0.9354], ["Ti", 0.1715, 0.4388, 0.7602], ["Ti", 0.9325, 0.1889, 0.8722], ["O", 0.27, 0.9326, 0.788], ["Ti", 0.3343, 0.5023, 0.661], ["Ca", 0.7007, 0.1677, 0.8058], ["Ca", 0.4137, 0.0726, 0.7459], ["O", 0.015, 0.9982, 0.9647], ["O", 0.2468, 0.1084, 0.7203], ["O", 0.6425, 0.2, 0.912], ["Ti", 0.5056, 0.3218, 0.6604], ["O", 0.7438, 0.5889, 0.8471], ["O", 0.9683, 0.1602, 0.6837], ["O", 0.6759, 0.8505, 0.9628], ["O", 0.0147, 0.0858, 0.859], ["O", 0.8454, 0.8567, 0.8099], ["Ca", 0.079, 0.1311, 0.8101], ["O", 0.3325, 0.0108, 0.92], ["O", 0.409, 0.8013, 0.9107], ["O", 0.0231, 0.8227, 0.8469], ["O", 0.8332, 0.4941, 0.9127], ["O", 0.4931, 0.005, 0.9638], ["O", 0.6563, 0.3189, 0.9634], ["O", 0.5603, 0.1696, 0.8443], ["Ti", 0.727, 0.8906, 0.7863], ["O", 0.9764, 0.6452, 0.6857], ["O", 0.6677, 0.4995, 0.6792], ["O", 0.6078, 0.081, 0.7223], ["O", 0.8542, 0.1676, 0.6354], ["O", 0.4713, 0.4833, 0.9625], ["O", 0.977, 0.4789, 0.9625], ["Ca", 0.053, 0.445, 0.8217], ["O", 0.8715, 0.239, 0.8404], ["Ti", 0.8294, 0.9915, 0.6625], ["Ca", 0.4953, 0.7744, 0.7201], ["Ca", 0.1471, 0.7056, 0.7697], ["O", 0.824, 0.072, 0.7748], ["O", 0.3463, 0.3423, 0.6808], ["O", 0.5211, 0.1812, 0.7863], ["Ti", 0.8479, 0.508, 0.6659], ["O", 0.5073, 0.0074, 0.6391], ["O", 0.3344, 0.6477, 0.6354], ["O", 0.9376, 0.2851, 0.9103], ["Ti", 0.3086, 0.3407, 0.9363], ["O", 0.0036, 0.4365, 0.7631], ["O", 0.869, 0.3516, 0.6837], ["Ca", 0.5258, 0.6791, 0.9316], ["O", 0.7707, 0.0165, 0.8861], ["O", 0.3176, 0.9259, 0.8496], ["O", 0.7292, 0.7008, 0.9082], ["Ti", 0.3904, 0.0822, 0.8157], ["Ti", 0.4322, 0.7044, 0.8202], ["Ca", 0.5373, 0.9984, 0.8773], ["Ti", 0.8464, 0.3436, 0.935], ["O", 0.0251, 0.8568, 0.9132], ["O", 0.5851, 0.8927, 0.8109], ["O", 0.37, 0.8769, 0.696], ["O", 0.313, 0.4828, 0.9133], ["O", 0.6432, 0.7554, 0.7557], ["O", 0.8169, 0.6465, 0.6357], ["Ti", 0.9986, 0.3213, 0.663], ["O", 0.4877, 0.1858, 0.6843], ["O", 0.4864, 0.5881, 0.8019], ["O", 0.1764, 0.8447, 0.9635], ["O", 0.3302, 0.1673, 0.9643], ["O", 0.1443, 0.3885, 0.8634], ["Ti", 0.2935, 0.2902, 0.7202], ["O", 0.4439, 0.413, 0.7456], ["O", 0.8258, 0.1858, 0.9638], ["O", 0.1678, 0.3469, 0.6349], ["Ca", 0.6475, 0.3737, 0.875], ["O", 0.4235, 0.6666, 0.859], ["Ti", 0.6779, 0.6728, 0.6631], ["O", 0.2831, 0.1566, 0.8278], ["Ca", 0.1954, 0.7034, 0.6669], ["O", 0.1383, 0.6348, 0.8696], ["O", 0.8367, 0.669, 0.9638], ["O", 0.301, 0.6309, 0.7507], ["Ca", 0.8283, 0.8463, 0.8666], ["O", 0.9939, 0.0049, 0.6363], ["Ca", 0.8599, 0.211, 0.7277], ["Ti", 0.5716, 0.5633, 0.7699], ["O", 0.1339, 0.2963, 0.7323], ["O", 0.3498, 0.1874, 0.6348], ["Ca", 0.2006, 0.0493, 0.872], ["O", 0.1761, 0.3253, 0.9643], ["O", 0.1766, 0.4791, 0.6808], ["O", 0.9887, 0.491, 0.6363], ["O", 0.7336, 0.576, 0.7839], ["Ca", 0.8542, 0.0354, 0.9351], ["Ti", 0.1525, 0.76, 0.8405], ["Ti", 0.862, 0.6725, 0.9246], ["O", 0.3397, 0.6973, 0.9643], ["Ca", 0.177, 0.0269, 0.6675], ["O", 0.501, 0.6389, 0.6814], ["Ti", 0.2529, 0.5531, 0.8806], ["Ti", 0.5334, 0.0314, 0.6834], ["O", 0.466, 0.3156, 0.9147], ["O", 0.2554, 0.6766, 0.8132], ["O", 0.6728, 0.9705, 0.6809], ["O", 0.1719, 0.361, 0.7951], ["O", 0.1696, 0.8521, 0.6367], ["O", 0.6884, 0.8243, 0.6346]]}, "structure_after_r2scan": {"lattice_angstrom": [[9.228, 5.328, 0.0], [-9.228, 5.328, 0.0], [0.0, 0.0, 45.712]], "sites_fractional": [["Si", 0.9988, 0.4981, 0.5996], ["Si", 0.1678, 0.8377, 0.6013], ["Si", 0.9992, 0.9987, 0.6], ["Si", 0.1675, 0.3333, 0.5989], ["Si", 0.335, 0.6639, 0.5996], ["Si", 0.3365, 0.1685, 0.5991], ["Si", 0.5004, 0.4987, 0.5982], ["Si", 0.6689, 0.8309, 0.599], ["Si", 0.5017, 0.0002, 0.6029], ["Si", 0.6666, 0.3327, 0.5993], ["Si", 0.8321, 0.6634, 0.5999], ["Si", 0.8365, 0.166, 0.5991], ["C", 0.1674, 0.6674, 0.5874], ["C", 0.3363, 0.0008, 0.5867], ["C", 0.1671, 0.1657, 0.5863], ["C", 0.3341, 0.4987, 0.5851], ["C", 0.5013, 0.8334, 0.5873], ["C", 0.5016, 0.3336, 0.5851], ["C", 0.6671, 0.6648, 0.5854], ["C", 0.8336, 0.9989, 0.5855], ["C", 0.6678, 0.1656, 0.5871], ["C", 0.8338, 0.4987, 0.5858], ["C", 0.999, 0.8319, 0.5866], ["C", 0.0011, 0.3336, 0.5856], ["Si", 0.1667, 0.667, 0.5452], ["Si", 0.3341, 0.9999, 0.5452], ["Si", 0.1666, 0.1662, 0.5447], ["Si", 0.3334, 0.4997, 0.5442], ["Si", 0.5001, 0.8338, 0.5452], ["Si", 0.5002, 0.3333, 0.5441], ["Si", 0.6668, 0.6663, 0.5443], ["Si", 0.8333, 0.9997, 0.5444], ["Si", 0.6664, 0.166, 0.5451], ["Si", 0.8335, 0.4998, 0.5445], ["Si", 0.9997, 0.833, 0.545], ["Si", 0.0001, 0.3335, 0.5444], ["C", 0.1667, 0.5, 0.5308], ["C", 0.3333, 0.8333, 0.5308], ["C", 0.1667, 1.0, 0.5308], ["C", 0.3333, 0.3333, 0.5308], ["C", 0.5, 0.6667, 0.5308], ["C", 0.5, 0.1667, 0.5308], ["C", 0.6667, 0.5, 0.5308], ["C", 0.8333, 0.8333, 0.5308], ["C", 0.6667, 1.0, 0.5308], ["C", 0.8333, 0.3333, 0.5308], ["C", 0.0, 0.6667, 0.5308], ["C", 0.0, 0.1667, 0.5308], ["Si", 0.1667, 0.5, 0.4893], ["Si", 0.3333, 0.8333, 0.4893], ["Si", 0.1667, 1.0, 0.4893], ["Si", 0.3333, 0.3333, 0.4893], ["Si", 0.5, 0.6667, 0.4893], ["Si", 0.5, 0.1667, 0.4893], ["Si", 0.6667, 0.5, 0.4893], ["Si", 0.8333, 0.8333, 0.4893], ["Si", 0.6667, 1.0, 0.4893], ["Si", 0.8333, 0.3333, 0.4893], ["Si", 0.0, 0.6667, 0.4893], ["Si", 0.0, 0.1667, 0.4893], ["C", 0.1667, 0.6667, 0.4755], ["C", 0.3333, 0.0, 0.4755], ["C", 0.1667, 0.1667, 0.4755], ["C", 0.3333, 0.5, 0.4755], ["C", 0.5, 0.8333, 0.4755], ["C", 0.5, 0.3333, 0.4755], ["C", 0.6667, 0.6667, 0.4755], ["C", 0.8333, 0.0, 0.4755], ["C", 0.6667, 0.1667, 0.4755], ["C", 0.8333, 0.5, 0.4755], ["C", 0.0, 0.8333, 0.4755], ["C", 0.0, 0.3333, 0.4755], ["Si", 0.1667, 0.6667, 0.4342], ["Si", 0.3333, 0.0, 0.4342], ["Si", 0.1667, 0.1667, 0.4342], ["Si", 0.3333, 0.5, 0.4342], ["Si", 0.5, 0.8333, 0.4342], ["Si", 0.5, 0.3333, 0.4342], ["Si", 0.6667, 0.6667, 0.4342], ["Si", 0.8333, 0.0, 0.4342], ["Si", 0.6667, 0.1667, 0.4342], ["Si", 0.8333, 0.5, 0.4342], ["Si", 0.0, 0.8333, 0.4342], ["Si", 0.0, 0.3333, 0.4342], ["C", 1.0, 0.5, 0.4206], ["C", 0.1667, 0.8333, 0.4206], ["C", 0.0, 0.0, 0.4206], ["C", 0.1667, 0.3333, 0.4206], ["C", 0.3333, 0.6667, 0.4206], ["C", 0.3333, 0.1667, 0.4206], ["C", 0.5, 0.5, 0.4206], ["C", 0.6667, 0.8333, 0.4206], ["C", 0.5, 1.0, 0.4206], ["C", 0.6667, 0.3333, 0.4206], ["C", 0.8333, 0.6667, 0.4206], ["C", 0.8333, 0.1667, 0.4206], ["Si", 1.0, 0.5, 0.3792], ["Si", 0.1667, 0.8333, 0.3792], ["Si", 0.0, 0.0, 0.3792], ["Si", 0.1667, 0.3333, 0.3792], ["Si", 0.3333, 0.6667, 0.3792], ["Si", 0.3333, 0.1667, 0.3792], ["Si", 0.5, 0.5, 0.3792], ["Si", 0.6667, 0.8333, 0.3792], ["Si", 0.5, 1.0, 0.3792], ["Si", 0.6667, 0.3333, 0.3792], ["Si", 0.8333, 0.6667, 0.3792], ["Si", 0.8333, 0.1667, 0.3792], ["C", 0.1667, 0.6667, 0.3654], ["C", 0.3333, 0.0, 0.3654], ["C", 0.1667, 0.1667, 0.3654], ["C", 0.3333, 0.5, 0.3654], ["C", 0.5, 0.8333, 0.3654], ["C", 0.5, 0.3333, 0.3654], ["C", 0.6667, 0.6667, 0.3654], ["C", 0.8333, 0.0, 0.3654], ["C", 0.6667, 0.1667, 0.3654], ["C", 0.8333, 0.5, 0.3654], ["C", 0.0, 0.8333, 0.3654], ["C", 0.0, 0.3333, 0.3654], ["H", 0.1667, 0.6667, 0.342], ["H", 0.3333, 0.0, 0.342], ["H", 0.1667, 0.1667, 0.342], ["H", 0.3333, 0.5, 0.342], ["H", 0.5, 0.8333, 0.342], ["H", 0.5, 0.3333, 0.342], ["H", 0.6667, 0.6667, 0.342], ["H", 0.8333, 0.0, 0.342], ["H", 0.6667, 0.1667, 0.342], ["H", 0.8333, 0.5, 0.342], ["H", 0.0, 0.8333, 0.342], ["H", 0.0, 0.3333, 0.342], ["Si", 0.9957, 0.4963, 0.9984], ["Si", 0.1654, 0.833, 0.0003], ["Si", 0.0014, 0.0, 0.0009], ["Si", 0.166, 0.3323, 0.0001], ["Si", 0.3326, 0.6702, 0.0001], ["Si", 0.3319, 0.1668, 0.001], ["Si", 0.4947, 0.4976, 0.9987], ["Si", 0.6681, 0.8368, 0.9983], ["Si", 0.4999, 0.0014, 0.001], ["Si", 0.6638, 0.3318, 0.9997], ["Si", 0.8312, 0.6656, 0.9997], ["Si", 0.8315, 0.1703, 0.9997], ["C", 0.1628, 0.6648, 0.0127], ["C", 0.3321, 0.9998, 0.014], ["C", 0.1665, 0.1667, 0.0144], ["C", 0.3316, 0.5018, 0.0132], ["C", 0.501, 0.8351, 0.0136], ["C", 0.4988, 0.3339, 0.0133], ["C", 0.6637, 0.6661, 0.0122], ["C", 0.8344, 0.0028, 0.0128], ["C", 0.6651, 0.1672, 0.014], ["C", 0.831, 0.4987, 0.013], ["C", 0.9985, 0.8318, 0.0137], ["C", 0.9999, 0.3337, 0.0133], ["Si", 0.1654, 0.6657, 0.0546], ["Si", 0.333, 0.9999, 0.0553], ["Si", 0.1666, 0.1667, 0.0553], ["Si", 0.3331, 0.5005, 0.0547], ["Si", 0.5005, 0.8336, 0.0549], ["Si", 0.5, 0.3337, 0.0549], ["Si", 0.6656, 0.6662, 0.0543], ["Si", 0.8334, 0.0006, 0.0546], ["Si", 0.6664, 0.1666, 0.0552], ["Si", 0.8328, 0.4995, 0.0546], ["Si", 0.9997, 0.8327, 0.0551], ["Si", 0.0001, 0.3335, 0.0547], ["C", 0.1667, 0.5, 0.0687], ["C", 0.3333, 0.8333, 0.0687], ["C", 0.1667, 1.0, 0.0687], ["C", 0.3333, 0.3333, 0.0687], ["C", 0.5, 0.6667, 0.0687], ["C", 0.5, 0.1667, 0.0687], ["C", 0.6667, 0.5, 0.0687], ["C", 0.8333, 0.8333, 0.0687], ["C", 0.6667, 1.0, 0.0687], ["C", 0.8333, 0.3333, 0.0687], ["C", 0.0, 0.6667, 0.0687], ["C", 0.0, 0.1667, 0.0687], ["Si", 0.1667, 0.5, 0.1102], ["Si", 0.3333, 0.8333, 0.1102], ["Si", 0.1667, 1.0, 0.1102], ["Si", 0.3333, 0.3333, 0.1102], ["Si", 0.5, 0.6667, 0.1102], ["Si", 0.5, 0.1667, 0.1102], ["Si", 0.6667, 0.5, 0.1102], ["Si", 0.8333, 0.8333, 0.1102], ["Si", 0.6667, 1.0, 0.1102], ["Si", 0.8333, 0.3333, 0.1102], ["Si", 0.0, 0.6667, 0.1102], ["Si", 0.0, 0.1667, 0.1102], ["C", 0.1667, 0.6667, 0.124], ["C", 0.3333, 0.0, 0.124], ["C", 0.1667, 0.1667, 0.124], ["C", 0.3333, 0.5, 0.124], ["C", 0.5, 0.8333, 0.124], ["C", 0.5, 0.3333, 0.124], ["C", 0.6667, 0.6667, 0.124], ["C", 0.8333, 0.0, 0.124], ["C", 0.6667, 0.1667, 0.124], ["C", 0.8333, 0.5, 0.124], ["C", 0.0, 0.8333, 0.124], ["C", 0.0, 0.3333, 0.124], ["Si", 0.1667, 0.6667, 0.1653], ["Si", 0.3333, 0.0, 0.1653], ["Si", 0.1667, 0.1667, 0.1653], ["Si", 0.3333, 0.5, 0.1653], ["Si", 0.5, 0.8333, 0.1653], ["Si", 0.5, 0.3333, 0.1653], ["Si", 0.6667, 0.6667, 0.1653], ["Si", 0.8333, 0.0, 0.1653], ["Si", 0.6667, 0.1667, 0.1653], ["Si", 0.8333, 0.5, 0.1653], ["Si", 0.0, 0.8333, 0.1653], ["Si", 0.0, 0.3333, 0.1653], ["C", 1.0, 0.5, 0.1789], ["C", 0.1667, 0.8333, 0.1789], ["C", 0.0, 0.0, 0.1789], ["C", 0.1667, 0.3333, 0.1789], ["C", 0.3333, 0.6667, 0.1789], ["C", 0.3333, 0.1667, 0.1789], ["C", 0.5, 0.5, 0.1789], ["C", 0.6667, 0.8333, 0.1789], ["C", 0.5, 1.0, 0.1789], ["C", 0.6667, 0.3333, 0.1789], ["C", 0.8333, 0.6667, 0.1789], ["C", 0.8333, 0.1667, 0.1789], ["Si", 1.0, 0.5, 0.2203], ["Si", 0.1667, 0.8333, 0.2203], ["Si", 0.0, 0.0, 0.2203], ["Si", 0.1667, 0.3333, 0.2203], ["Si", 0.3333, 0.6667, 0.2203], ["Si", 0.3333, 0.1667, 0.2203], ["Si", 0.5, 0.5, 0.2203], ["Si", 0.6667, 0.8333, 0.2203], ["Si", 0.5, 1.0, 0.2203], ["Si", 0.6667, 0.3333, 0.2203], ["Si", 0.8333, 0.6667, 0.2203], ["Si", 0.8333, 0.1667, 0.2203], ["C", 0.1667, 0.6667, 0.2341], ["C", 0.3333, 0.0, 0.2341], ["C", 0.1667, 0.1667, 0.2341], ["C", 0.3333, 0.5, 0.2341], ["C", 0.5, 0.8333, 0.2341], ["C", 0.5, 0.3333, 0.2341], ["C", 0.6667, 0.6667, 0.2341], ["C", 0.8333, 0.0, 0.2341], ["C", 0.6667, 0.1667, 0.2341], ["C", 0.8333, 0.5, 0.2341], ["C", 0.0, 0.8333, 0.2341], ["C", 0.0, 0.3333, 0.2341], ["H", 0.1667, 0.6667, 0.2575], ["H", 0.3333, 0.0, 0.2575], ["H", 0.1667, 0.1667, 0.2575], ["H", 0.3333, 0.5, 0.2575], ["H", 0.5, 0.8333, 0.2575], ["H", 0.5, 0.3333, 0.2575], ["H", 0.6667, 0.6667, 0.2575], ["H", 0.8333, 0.0, 0.2575], ["H", 0.6667, 0.1667, 0.2575], ["H", 0.8333, 0.5, 0.2575], ["H", 0.0, 0.8333, 0.2575], ["H", 0.0, 0.3333, 0.2575], ["Ti", 0.1534, 0.9947, 0.9389], ["Ti", 0.8576, 0.6709, 0.8172], ["O", 0.6589, 0.3383, 0.6354], ["O", 0.8134, 0.8256, 0.6819], ["Ti", 0.3508, 0.8514, 0.9421], ["O", 0.4981, 0.4975, 0.6348], ["O", 0.0059, 0.6307, 0.8125], ["O", 0.1748, 0.1527, 0.9183], ["Ti", 0.5056, 0.1915, 0.9359], ["Ti", 0.169, 0.4307, 0.7609], ["Ti", 0.938, 0.1862, 0.8726], ["O", 0.2808, 0.9368, 0.7882], ["Ti", 0.3362, 0.5023, 0.6609], ["Ca", 0.7062, 0.162, 0.8061], ["Ca", 0.4218, 0.0871, 0.7467], ["O", 0.0148, 0.9979, 0.965], ["O", 0.2441, 0.1055, 0.72], ["O", 0.6447, 0.1958, 0.9126], ["Ti", 0.5047, 0.3173, 0.6608], ["O", 0.7499, 0.5871, 0.8473], ["O", 0.9772, 0.1567, 0.6825], ["O", 0.6761, 0.8489, 0.963], ["O", 0.0206, 0.0832, 0.8595], ["O", 0.8561, 0.8548, 0.8097], ["Ca", 0.0848, 0.1218, 0.8107], ["O", 0.3326, 0.0084, 0.9202], ["O", 0.4218, 0.8079, 0.9116], ["O", 0.0307, 0.8218, 0.8487], ["O", 0.8335, 0.4903, 0.9131], ["O", 0.4927, 0.0048, 0.9642], ["O", 0.6571, 0.3179, 0.9635], ["O", 0.5672, 0.1658, 0.8449], ["Ti", 0.7288, 0.8805, 0.7867], ["O", 0.9711, 0.6369, 0.6855], ["O", 0.6649, 0.4939, 0.6794], ["O", 0.5859, 0.0473, 0.7243], ["O", 0.8567, 0.1658, 0.635], ["O", 0.4724, 0.4816, 0.9628], ["O", 0.9784, 0.478, 0.9626], ["Ca", 0.0562, 0.4393, 0.8209], ["O", 0.8754, 0.2344, 0.8408], ["Ti", 0.8338, 0.9894, 0.6614], ["Ca", 0.4921, 0.7747, 0.7214], ["Ca", 0.1619, 0.7062, 0.7716], ["O", 0.8181, 0.0591, 0.774], ["O", 0.3492, 0.3412, 0.6811], ["O", 0.5304, 0.1853, 0.7877], ["Ti", 0.8439, 0.4991, 0.6657], ["O", 0.5062, 0.0028, 0.6386], ["O", 0.3349, 0.6458, 0.6354], ["O", 0.939, 0.2824, 0.9106], ["Ti", 0.3099, 0.3366, 0.9373], ["O", 0.0154, 0.4479, 0.7685], ["O", 0.8651, 0.3413, 0.6834], ["Ca", 0.528, 0.6776, 0.932], ["O", 0.7764, 0.013, 0.8863], ["O", 0.3239, 0.9233, 0.8501], ["O", 0.7282, 0.6945, 0.9081], ["Ti", 0.3976, 0.081, 0.8167], ["Ti", 0.437, 0.6927, 0.8218], ["Ca", 0.5468, 0.9972, 0.8777], ["Ti", 0.8475, 0.3406, 0.9357], ["O", 0.0235, 0.8533, 0.9138], ["O", 0.5914, 0.88, 0.8129], ["O", 0.366, 0.8605, 0.6927], ["O", 0.3158, 0.4793, 0.9139], ["O", 0.6395, 0.744, 0.7567], ["O", 0.8146, 0.6437, 0.6358], ["Ti", 0.0008, 0.3186, 0.6626], ["O", 0.4903, 0.1794, 0.6847], ["O", 0.4847, 0.572, 0.8031], ["O", 0.1772, 0.8443, 0.9638], ["O", 0.3304, 0.1664, 0.9645], ["O", 0.1465, 0.3825, 0.8634], ["Ti", 0.2898, 0.2864, 0.7201], ["O", 0.4417, 0.4002, 0.7463], ["O", 0.8257, 0.1838, 0.9639], ["O", 0.1688, 0.3454, 0.6349], ["Ca", 0.6484, 0.3719, 0.8755], ["O", 0.4295, 0.6555, 0.8605], ["Ti", 0.6767, 0.6691, 0.663], ["O", 0.2901, 0.1548, 0.8289], ["Ca", 0.1867, 0.6937, 0.6652], ["O", 0.1451, 0.6335, 0.8723], ["O", 0.8356, 0.6672, 0.9639], ["O", 0.3054, 0.6216, 0.752], ["Ca", 0.8355, 0.8437, 0.8675], ["O", 0.9937, 0.0012, 0.6358], ["Ca", 0.8331, 0.1669, 0.7226], ["Ti", 0.5693, 0.5525, 0.7705], ["O", 0.1288, 0.2905, 0.7322], ["O", 0.3496, 0.185, 0.635], ["Ca", 0.2073, 0.0476, 0.8731], ["O", 0.1757, 0.3234, 0.9644], ["O", 0.1767, 0.476, 0.6808], ["O", 0.987, 0.4868, 0.6362], ["O", 0.7343, 0.571, 0.7846], ["Ca", 0.8539, 0.0328, 0.9356], ["Ti", 0.157, 0.7559, 0.8428], ["Ti", 0.8613, 0.6682, 0.9249], ["O", 0.3403, 0.6961, 0.9643], ["Ca", 0.1747, 0.0243, 0.6668], ["O", 0.5019, 0.6386, 0.6818], ["Ti", 0.255, 0.5447, 0.8812], ["Ti", 0.5256, 0.0195, 0.6816], ["O", 0.468, 0.3121, 0.915], ["O", 0.2626, 0.6721, 0.8152], ["O", 0.6873, 0.9895, 0.6814], ["O", 0.1717, 0.3483, 0.7952], ["O", 0.1685, 0.8506, 0.6365], ["O", 0.6872, 0.8245, 0.6349]]}, "definitions": "The barrier for holes is the channel's valence edge less the insulator's, and that for electrons is the insulator's conduction edge less the channel's. By our own rule, the glass's valence edge passes over one filled level for every 20 anions, which in oxides usually puts it 0.2 to 0.7 eV under the highest, and with nitrogen can put it further. Its conduction edge passes over up to as many empty levels that are spread over fewer than ten atoms.", "run_times": ["r²SCAN and HSE06 on the channel's crystal (8 atoms): 8 s on 16 vCPUs (Intel Xeon).", "melt, quench and vibrations of the glass with PET-MAD, 6 runs (104 atoms): 1,650 to 1,858 s each on 4 vCPUs (AMD EPYC).", "r²SCAN relaxation of the glass in the DFT code, 6 runs (104 atoms): 216 to 1,390 s each on 16 vCPUs (AMD EPYC, Intel Xeon).", "levels of the glass in the DFT code, once with HSE06 and twice with dielectric-dependent PBE0, 6 runs (104 atoms): 281 to 527 s each on 16 vCPUs (AMD EPYC, Intel Xeon).", "melt and quench of the insulator on the channel with PET-MAD, 10 runs (279 atoms): 1,044 to 2,653 s each on 16 vCPUs (AMD EPYC, Intel Xeon).", "r²SCAN relaxation of the stack in the DFT code, 10 runs (375 atoms): 287 to 959 s each on 16 vCPUs (Intel Xeon)."]}